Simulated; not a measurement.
{"formula": "CuAgZn6", "space_group": "P-6m2", "property": "orbital make-up of the electronic states", "method": {"name": "r²SCAN, with Löwdin's projections of the states", "program": "our DFT code", "known_error": "In our tests on 61 crystals, our DFT code and VASP agreed within 0.05 eV on a centre and 1 point on a share nine times in ten, but another choice of orbitals often changes a share by 10 to 60% of itself, and typically moves a centre by 0.1 eV, or by 0.3 for an early metal's d and 0.7 for a metal's p."}, "notes": ["Our DFT code projects the states on free atoms' orbitals, made orthogonal by Löwdin's method, and our own script averages over energy, so counts and shares are approximate.", "A shell's centre is the mean energy of the middle 80% of its filled states, over all its element's atoms, and its marks are the means around their 10% and 90% points. Its count includes its share of the bonds, so a formally empty shell has one too.", "In our tests against measurement (in arXiv:1505.05245 and arXiv:2007.11150), r²SCAN put the d states of Zn and Cd 1.6 to 3.2 eV too high.", "Energies are from the Fermi level, and states are counted down to −12 eV, or −17 for Zn 3d. A shell may have gaps between its marks, so its centre is a mean and needn't be a level. Weight in a distant band can pull a mark far out, and the centre too.", "Densities of states are of both spins, and are converged to about 5%, except beside narrow peaks and in dips. Those at the Fermi level are averaged over about 0.1 eV, so beside a steep edge they take in its tail."], "caution": "Some of these results are doubtful; see the notes after them.", "structure": {"cell": {"a": 5.465, "c": 4.325}, "sites": [["Cu", "1a", 0, 0, 0], ["Ag", "1d", "1/3", "2/3", 0.5], ["Zn", "3j", 0.5037, 0.4963, 0], ["Zn", "3k", 0.8378, 0.1622, 0.5]], "relaxed_in": "r²SCAN", "starting_structure": "a calculated one from the Open Quantum Materials Database"}, "values": {"filled_shells": {"Cu 3d": {"electrons_per_atom": 9.8, "centre_eV": -3.36, "lower_mark_eV": -4.1, "upper_mark_eV": -2.5}, "Ag 4d": {"electrons_per_atom": 9.8, "centre_eV": -5.82, "lower_mark_eV": -7.6, "upper_mark_eV": -4.6}, "Zn 3d": {"electrons_per_atom": 10.0, "centre_eV": -7.91, "lower_mark_eV": -8.5, "upper_mark_eV": -7.2}}, "states_at_the_fermi_level_per_eV_per_atom": 0.21, "mean_states_per_eV_per_atom_in_ranges_from_the_fermi_level": {"−1.5 to 0 eV": 0.27, "−0.3 to 0 eV": 0.23, "0 to 0.3 eV": 0.2, "0 to 1.5 eV": 0.18}, "shares_at_the_fermi_level_percent": {"Cu 3d": 4, "Ag 4d": 2, "Zn 3d": 2, "the rest": 93}, "states_at_the_fermi_level_per_eV_per_atom_of_its_element": {"Cu 3d": 0.063, "Ag 4d": 0.031, "Zn 3d": 0.005}}, "ground_state": {"method": "r²SCAN", "program": "our DFT code", "energy_above_hull_meV_per_atom": 17, "magnetic_order": "none"}, "notes_on_the_results": {"notes": ["Within 1.5 eV of the Fermi level the density of states, per eV and atom and averaged over about 0.1 eV, is highest (0.33) at the lower end of that range. Within 1.5 eV of the Fermi level it is lowest (0.13) at +1.10 eV.", "The rest of the states lies in shells that aren't named, such as most elements' outer s, or in no orbital, as between the atoms. At the Fermi level it is so large that the named shells are a poor description. Most metals' empty p shells aren't projected on, so their neighbours' counts and shares take in part of that weight."]}, "run_times": {"this_property": ["Our DFT code, r²SCAN single point with density of states (8 atoms, 8×8×8 k-mesh, 2,940-point k-mesh for the density of states): 68 s on 4 vCPUs (Intel Xeon)."]}}